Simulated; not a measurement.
{"formula": "CuAuZn5", "space_group": "Imma", "property": "relaxed structure and formation energy", "method": {"name": "r²SCAN", "program": "dft", "known_error": "On alloys and other crystals with few anions or none in our tests, it missed measured formation enthalpies by 0.05 eV per atom and volumes by 1.5% on average. Its competing phases and elements may have used any of our builds. Put on one zero, their energies agreed within 0.13 meV per atom in nine of ten, but about one magnetic run in fifty ended in another state."}, "notes": ["A learned potential took the relaxation's first steps, and DFT finished it. No distortion of lower symmetry was looked for, except any that an order of spins or orbitals brings, so the crystal may be unstable against one.", "The values with spin–orbit coupling rest on a further run, with no atom moved. All the others leave it out.", "The hull is built from a list of measured and predicted phases of these elements, in the same method. Most of those were relaxed by a learned potential and then loosely by DFT, which in a few left the potential's cell as it was.", "In our tests the cohesive energies of 22 transition metals missed by 0.4 eV per atom on average, and a compound carries its elements' errors in proportion.", "The states at the Fermi level are averaged over about 0.1 eV.", "A label such as Zn1 counts that element's sites, in the structure's order.", "The formation energy is relative to fcc Cu, fcc Au and hcp Zn.", "Our list of phases has no other structure of this formula, so none was compared."], "values": {"formation_energy_eV_per_atom": -0.103, "energy_above_hull_meV_per_atom": 50, "cohesive_energy_eV_per_atom": 2.2, "band_gap_eV": 0.0, "states_at_fermi_level_per_eV_per_atom": 0.21, "unenhanced_sommerfeld_coefficient_mJ_per_K2_per_mol_of_atoms": 0.5, "density_g_per_cm3": 9.36, "volume_Å3_per_atom": 14.89, "magnetic_order": "none", "formation_energy_with_spin_orbit_eV_per_atom": -0.108, "band_gap_with_spin_orbit_eV": 0.0, "states_at_fermi_level_with_spin_orbit_per_eV_per_atom": 0.22, "dimensions_of_bonding": 3, "is_polar": false, "nearest_neighbours_Å": {"Zn–Zn": 2.52, "Cu–Zn": 2.55, "Au–Zn": 2.58}, "neighbours": {"Cu": "10 Zn (4 at 2.55, 4 at 2.57 and 2 at 2.86 Å) and 2 Au at 2.89 Å [cuboctahedron]", "Au": "9 Zn at 2.58 to 2.80 Å and 2 Cu at 2.89 Å", "Zn1": "8 Zn (2 at 2.52, 2 at 2.59 and 4 at 2.85 Å), 1 Au at 2.58 Å and 2 Cu at 2.86 Å", "Zn2": "2 Cu at 2.55 Å, 6 Zn (2 at 2.63, 2 at 2.66 and 2 at 2.85 Å) and 2 Au at 2.80 Å", "Zn3": "6 Zn at 2.52 to 2.66 Å, 2 Cu at 2.57 Å and 2 Au at 2.64 and 2.66 Å"}, "shortest_distances_of_other_pairs_Å": {"Au–Au": 3.94}, "lowest_mixture_of_other_formulas": [{"formula": "AuZn3", "space_group": "Pm-3n", "share_of_atoms": 0.571, "formation_energy_eV_per_atom": -0.18, "structure_is_from": "the Materials Project"}, {"formula": "Cu17Zn35", "space_group": "P1", "share_of_atoms": 0.381, "formation_energy_eV_per_atom": -0.115, "structure_is_from": "the Materials Project"}, {"formula": "Cu5Zn8", "space_group": "I-43m", "share_of_atoms": 0.048, "formation_energy_eV_per_atom": -0.126, "structure_is_from": "the Materials Project"}], "energy_above_that_mixture_meV_per_atom": 50}, "structure": {"cell": {"a": 7.722, "b": 8.094, "c": 6.67}, "sites": [["Cu", "4a", 0, 0, 0], ["Au", "4e", 0, 0.25, 0.3092], ["Zn", "4e", 0, 0.25, 0.6964], ["Zn", "8g", 0.25, 0.005, 0.25], ["Zn", "8i", 0.2054, 0.25, 0.9899]], "relaxed_in": "r²SCAN", "before_relaxation": {"source": "a calculated one from the Alexandria database", "space_group": "Imma", "cell": {"a": 7.893, "b": 8.161, "c": 6.782}, "sites": [["Cu", "4a", 0, 0, 0], ["Au", "4e", 0, 0.25, 0.3103], ["Zn", "4e", 0, 0.25, 0.6961], ["Zn", "8g", 0.25, 0.0044, 0.25], ["Zn", "8i", 0.2054, 0.25, 0.9917]]}}, "notes_on_the_results": {"notes": ["No lower state came from starting with parallel spins."]}, "run_times": {"relaxation_and_ground_state": ["The learned potential PET-MAD, first guess at the structure, which DFT may not use (14 atoms): 10 s on 4 vCPUs (Intel Xeon).", "r²SCAN single point, 2 runs (14 atoms): 16 s (192 k-points, light settings) and 18 s (45 k-points, spin-polarised) on 4 vCPUs (Intel Xeon).", "r²SCAN single point, 3 runs (14 atoms): from 6 s (192 k-points, spin-polarised, light settings) to 7 s (500 k-points) on 16 vCPUs (AMD EPYC), summing to 19 s.", "r²SCAN relaxation, 2 runs (14 atoms): 8 s (192 k-points, 5 steps) and 12 s (500 k-points, 6 steps) on 16 vCPUs (AMD EPYC).", "r²SCAN single point with band energies (14 atoms, 6×6×6 k-mesh, bands at 176 k-points): 14 s on 16 vCPUs (Intel Xeon).", "r²SCAN single point with density of states (14 atoms, 108 k-points, 864-point k-mesh for the density of states): 17 s on 16 vCPUs (Intel Xeon).", "r²SCAN+SOC single point with density of states (14 atoms, 108 k-points, 864-point k-mesh for the density of states): 85 s on 16 vCPUs (Intel Xeon).", "Together these used 44 vCPU-minutes."]}}